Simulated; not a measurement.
{"formula": "Ni0.5Mg0.5PdF6", "space_group": "R-3", "property": "random alloy", "of": {"alloy": "Ni1-xMgxPdF6", "x": 0.5}, "method": {"name": "r²SCAN+U (U = 2.4 eV on Ni) on a special quasirandom cell of 128 atoms, at 0 K and without the entropy of mixing; the gap is HSE06's without spin–orbit coupling, from that cell's highest filled level to its lowest empty one", "program": "The DFT code, and icet 4.0 for the arrangement", "known_error": "In our tests on 44 magnetic insulators of 3d metals, HSE06 missed the measured gap, mostly an edge of absorption, by 0.7 eV on average, and was usually too wide."}, "notes": ["The gap is that of one small arrangement, whose outermost levels may lie on a few atoms, so it can differ in a larger cell.", "In our tests two codes' mixing energies differed by up to 1.3 meV per atom, which here would be 0.04 eV in the interaction parameter.", "r²SCAN+U can choose the wrong magnetic order for an end member, or give one to a crystal that really has none.", "The distances are means over each shared site's 6 nearest atoms."], "values": {"band_gap_eV": 3.41, "mixing_energy_meV_per_atom": 0.3, "interaction_parameter_eV_per_shared_site": 0.011, "formation_energy_eV_per_atom": -2.088, "net_spin_moment_μB_per_atom": 0.13, "mean_sizes_of_spin_moments_in_atomic_spheres_μB": {"Ni": 1.73}, "density_g_per_cm3": 4.59, "volume_Å3_per_atom": 11.84, "volume_above_vegards_law_percent": -0.1, "mean_nearest_neighbour_distances_Å": {"Ni–F": 1.99, "Mg–F": 1.99}}, "structure": {"cell": {"a": 4.922, "c": 13.547}, "sites": [[{"Ni": 0.5, "Mg": 0.5}, "3a", 0, 0, 0], ["Pd", "3b", 0, 0, 0.5], ["F", "18f", -0.0083, 0.3492, 0.7511]], "relaxed_in": "r²SCAN+U", "starting_structure": "one between the relaxed NiPdF6 and MgPdF6, both begun in the structure of NiPdF6, which is a calculated one from the Materials Cloud three-dimensional crystals database, as copied in the data set Massive Atomic Diversity"}, "ground_state": {"method": "r²SCAN+U", "program": "dft", "energy_above_hull_meV_per_atom": 0}, "notes_on_the_results": {"notes": ["The cell's spins were started in the ferromagnetic order that was found for NiPdF6. No other start was tried, so a lower state may exist, and a real alloy's spins may be disordered. The mixing energy is taken from each end member's own lowest state, which for MgPdF6 has no moments.", "The structure is the supercell's average, in NiPdF6's symmetry, and the atoms lie up to 0.02 Å from its sites. A learned potential took the relaxation's first steps, and DFT finished it.", "The formation energy is relative to hcp Mg, Ni's fitted energy, fcc Pd (ferromagnetic in r²SCAN, unlike the real metal; the moments lower that metal by about 10 meV per Pd atom) and F₂'s fitted energy."]}, "run_times": {"this_property": ["r²SCAN+U single point, 8 runs: from 5 s (8 atoms, 100 k-points, light settings) to 22 s (8 atoms, 8×8×8 k-mesh, spin-polarised) on 4 vCPUs (AMD EPYC), summing to 92 s.", "r²SCAN+U single point, 5 runs (spin-polarised): from 6 s (16 atoms, 64 k-points, light settings) to 54 s (32 atoms, 128 k-points) on 16 vCPUs (AMD EPYC), summing to 1.8 min.", "r²SCAN+U relaxation (8 atoms, 98 k-points, spin-polarised, 7 steps): 17 s on 4 vCPUs (AMD EPYC).", "r²SCAN+U single point with band energies, 3 runs (8 atoms, 8×8×8 k-mesh, spin-polarised): from 7 s (bands at 48 k-points) to 9 s (bands at 38 k-points) on 16 vCPUs (AMD EPYC), summing to 25 s.", "The learned potential PET-MAD, first guess at the structure, which DFT may not use (8 atoms): 10 s on 4 vCPUs (Intel Xeon).", "r²SCAN single point, 2 runs (8 atoms): 7 s (432 k-points) and 8 s (100 k-points, spin-polarised) on 4 vCPUs (AMD EPYC).", "r²SCAN relaxation (8 atoms, 100 k-points, 6 steps): 9 s on 4 vCPUs (AMD EPYC).", "r²SCAN single point with band energies, 3 runs (8 atoms, 432 k-points): from 8 s (bands at 38 k-points) to 11 s (bands at 138 k-points) on 4 vCPUs (AMD EPYC), summing to 28 s.", "The learned potential PET-OMat, relaxations of the shaken end members, with the choice of their supercell (128 atoms): 54 s on 4 vCPUs (AMD EPYC).", "icet and the learned potential PET-OMat, search for a special quasirandom structure, and its relaxation to start DFT from (128 atoms): 42 s on 4 vCPUs (AMD EPYC).", "r²SCAN+U relaxation (128 atoms, 8 k-points, spin-polarised, 6 steps): 4.7 min on 16 vCPUs (AMD EPYC).", "r²SCAN+U single point (128 atoms, 3×3×3 k-mesh, spin-polarised): 5.9 min on 16 vCPUs (AMD EPYC).", "r²SCAN+U single point with band energies, 2 runs (128 atoms, 3×3×3 k-mesh, spin-polarised): 7.7 min (bands at 8 k-points) and 16 min (bands at 52 k-points) on 16 vCPUs (AMD EPYC).", "HSE06 single point (128 atoms, 8 k-points, spin-polarised): 8.7 min on 32 vCPUs (AMD EPYC).", "Together these used 15 vCPU-hours.", "Its runs, timed or not, include those on its pure end members."]}}